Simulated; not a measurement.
{"formula": "Hf4Pd7Ga6", "space_group": "Im-3m", "property": "Bader charges", "method": {"name": "r²SCAN, with Bader's analysis of the density", "program": "our DFT code", "known_error": "In our tests on over 100 crystals, our DFT code's and VASP's mean charges of an element differed by 0.01 e in the median, and by about 0.3 e at most, in perchlorates, where our DFT code's match a calculation with all the electrons."}, "notes": ["Sites are numbered by element in the order of the structure's list, and are given only where an element's atoms differ by 0.05 e or more.", "A Bader charge is not an oxidation state: in a salt it's usually smaller, and in an alloy it also counts how the atoms share the space.", "Our own script averages the atoms' charges, and gives any maximum of the density on a bond between two like atoms of a non-metal or metalloid to those atoms.", "Electrons between the atoms, as in an electride, count as an atom's unless the density has a maximum there.", "The values leave out spin–orbit coupling."], "values": {"mean_charges_e": {"Hf": 1.73, "Pd": -0.96, "Ga": -0.03}, "charges_of_unlike_sites_e": {"Pd1": -0.9, "Pd2": -0.97}, "mean_basin_volumes_Å3": {"Hf": 14.2, "Pd": 18.6, "Ga": 15.2}}, "structure": {"cell": {"a": 8.225}, "sites": [["Hf", "8c", 0.25, 0.25, 0.25], ["Pd", "2a", 0, 0, 0], ["Pd", "12d", 0.25, 0, 0.5], ["Ga", "12e", 0.3114, 0, 0]], "relaxed_in": "r²SCAN", "starting_structure": "a calculated one from the Alexandria database"}, "ground_state": {"method": "r²SCAN", "program": "our DFT code", "energy_above_hull_meV_per_atom": 55, "magnetic_order": "none"}, "run_times": {"this_property": ["Our DFT code, r²SCAN single point with Bader charges (17 atoms, 7×7×7 k-mesh): 58 s on 4 vCPUs (Intel Xeon)."]}}